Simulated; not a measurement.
{"material": "amorphous Ti₄₉Nb₃₀Si₁₄W₇ oxide", "family": "optical oxide films and glasses", "design": {"base": "Ti", "second": "W", "second_percent": 7, "third": "Si", "third_percent": 14, "fourth": "Nb", "fourth_percent": 30}, "nominal_atomic_percent": {"Nb": 9.32, "O": 68.94, "Si": 4.35, "Ti": 15.22, "W": 2.17}, "method": "One cell of this glass, which learned potentials quenched from the melt and DFT then relaxed. One cell's values scatter about the glass's. Springs kept the hot anions from pairing. So fast a quench leaves more disorder than a real glass has, and the composition may really crystallise or unmix. VASP then calculated the cells in r²SCAN+rVV10 at one k-point, without spin. A cell counts as relaxed if no force is over 0.15 eV/Å. A learned potential proposes how the ions follow a strain or a field, and directions in which it slides are pinned. That can leave one cell's modulus a fifth too high. The moduli are Voigt's averages, an upper bound. Neighbours are counted within 1.32 times the cation's usual distance to its three nearest anions, and their means are over the cations. The mean bond length averages each kind of bond's median. The formation energy is from the elements' crystals and molecules, whose runs had their own cutoff and k-meshes, with no correction. The electrons' responses are plain r²SCAN's. The spectrum is of independent electrons on a finer mesh, with the empty bands raised by HSE06's shift. Tauc's line is fitted where α is 30,000 to 200,000 per cm, and no gap is given where it ends well below the cells' lowest transitions. The index is at 633 nm, from ε∞ in a finite field, with that spectrum's dispersion.", "check_against_measurements": {"summary": "Against measurements on dense films and bulk glasses of oxides and oxynitrides, this method's mean error, and its root-mean-square error in a change, were: density 1% low and 5% (45 cases); Young's modulus 18% low and 21% (29 cases); index 1% high and 3% (34 cases); dielectric constant κ 3% low and 37% (76 cases); Tauc gap 13% low and 23% (31 cases, and 1 with no value). Over amorphous materials of all sorts, they were 1% high and 2% for 50 bond lengths, and 1% high and 13% for 53 coordination numbers. No formation energy or thermal conductivity was compared.", "properties": {"density": {"bar": "met", "least_change_taken_as_resolved": "12%"}, "Young's modulus": {"bar": "missed, with an error in a change of 21% (23% among films), against a bar of 11% and 64% for predicting no change", "least_change_taken_as_resolved": "26%"}, "refractive index": {"bar": "missed, with an error in a change of 4.1% among films, against a bar of 3.5% and 19% for predicting no change", "least_change_taken_as_resolved": "7%"}, "dielectric constant κ": {"bar": "missed, with an error in a change of 37% (45% among films), against a bar of 15% and 90% for predicting no change", "least_change_taken_as_resolved": "57%"}, "Tauc gap": {"bar": "missed, with an error in a change of 23%, against a bar of 9% and 39% for predicting no change", "least_change_taken_as_resolved": "26%"}, "mean bond length": {"bar": "missed, with an error in a change of 2.7% among films, against a bar of 2% and 22% for predicting no change", "least_change_taken_as_resolved": "4%"}, "mean coordination number": {"bar": "missed, with an error in a change of 13% (15% among films), against a bar of 10% and 69% for predicting no change", "least_change_taken_as_resolved": "17%"}}}, "atoms_in_the_cell": {"Nb": 10, "O": 69, "Si": 4, "Ti": 15, "W": 2}, "density_g_per_cm3": 4.167, "youngs_modulus_gpa": 88.044, "mean_coordination": 5.419, "mean_bond_length_angstrom": 1.915, "formation_energy_ev_per_atom": -2.985, "bulk_modulus_gpa": 66.294, "shear_modulus_gpa": 34.428, "failures": [], "structure_from_the_learned_potential": {"cubic_cell_side_angstrom": 10.882, "positions_angstrom": {"Nb": [[2.156, 6.701, 6.339], [10.513, 7.136, 0.118], [10.436, 10.649, 8.205], [4.567, 6.746, 0.502], [1.662, 2.005, 9.22], [4.007, 9.108, 6.009], [0.71, 5.702, 3.702], [6.811, 1.994, 1.604], [8.18, 5.538, 4.641], [4.609, 6.249, 4.217]], "O": [[5.68, 4.452, 7.248], [6.251, 5.816, 0.225], [7.853, 7.971, 7.563], [3.133, 8.102, 10.289], [5.776, 1.436, 8.582], [8.312, 0.65, 1.678], [4.431, 8.599, 4.099], [10.576, 1.676, 9.368], [9.937, 7.485, 9.243], [4.087, 7.004, 6.19], [7.733, 6.122, 2.728], [0.563, 9.606, 4.043], [8.793, 5.936, 6.319], [2.62, 1.602, 0.013], [0.364, 8.729, 0.761], [2.578, 6.43, 4.325], [1.075, 6.215, 10.422], [7.379, 3.717, 1.607], [1.691, 4.18, 3.28], [5.02, 2.088, 0.956], [9.371, 9.58, 2.644], [2.302, 10.384, 2.003], [4.906, 10.797, 2.49], [0.996, 3.739, 10.04], [9.564, 2.743, 0.462], [5.989, 3.422, 9.853], [2.221, 8.657, 6.431], [8.371, 2.992, 8.788], [0.41, 7.149, 5.31], [3.371, 3.495, 9.434], [1.287, 10.813, 8.7], [10.075, 3.28, 6.024], [1.213, 1.994, 4.884], [10.058, 9.173, 6.927], [5.789, 8.272, 10.073], [4.261, 9.481, 7.989], [6.733, 9.009, 2.868], [9.622, 1.422, 4.147], [8.014, 10.84, 7.802], [4.412, 4.373, 4.426], [6.897, 1.438, 3.425], [3.245, 1.966, 3.048], [9.868, 4.953, 3.962], [8.511, 9.999, 5.07], [7.406, 1.365, 10.586], [4.515, 8.484, 1.429], [7.541, 5.753, 8.877], [0.261, 6.523, 2.167], [4.887, 6.264, 2.414], [10.426, 0.833, 6.623], [3.755, 2.705, 6.03], [7.251, 3.941, 4.802], [10.326, 4.891, 8.114], [4.375, 5.982, 9.404], [6.072, 1.826, 6.115], [3.368, 1.297, 8.418], [9.545, 10.341, 9.839], [1.263, 2.964, 7.598], [4.429, 10.842, 10.606], [3.754, 0.018, 5.714], [2.16, 6.052, 8.062], [8.983, 7.589, 4.29], [9.414, 5.224, 10.866], [6.326, 6.439, 4.875], [1.219, 4.909, 5.906], [3.188, 5.533, 0.613], [8.618, 7.427, 0.901], [10.864, 0.544, 1.286], [6.033, 9.504, 6.214]], "Si": [[0.26, 4.079, 6.947], [7.048, 2.248, 9.268], [10.565, 1.866, 5.398], [5.125, 9.233, 2.721]], "Ti": [[8.378, 0.32, 3.516], [3.478, 0.794, 1.667], [9.513, 0.897, 0.167], [10.323, 8.716, 5.063], [0.526, 9.931, 2.128], [8.965, 6.4, 8.093], [5.67, 3.525, 5.688], [8.295, 8.11, 2.617], [5.862, 5.06, 8.945], [4.478, 1.294, 6.866], [7.853, 5.525, 1.028], [2.441, 5.159, 9.784], [9.925, 3.616, 9.875], [2.633, 2.975, 4.34], [4.399, 2.047, 9.948]], "W": [[4.369, 9.25, 9.769], [7.755, 9.517, 6.704]]}}, "structure_relaxed_by_dft": {"cubic_cell_side_angstrom": 10.879, "positions_angstrom": {"Nb": [[2.112, 6.753, 6.32], [10.494, 7.164, 0.141], [10.443, 10.607, 8.187], [4.55, 6.757, 0.497], [1.65, 1.993, 9.199], [4.009, 9.118, 6.001], [0.674, 5.714, 3.712], [6.797, 1.92, 1.6], [8.156, 5.521, 4.669], [4.589, 6.273, 4.209]], "O": [[5.656, 4.455, 7.242], [6.238, 5.815, 0.233], [7.849, 7.942, 7.585], [3.114, 8.109, 10.289], [5.783, 1.439, 8.57], [8.279, 0.511, 1.677], [4.435, 8.633, 4.064], [10.589, 1.643, 9.359], [9.936, 7.495, 9.25], [4.061, 7.035, 6.177], [7.721, 6.087, 2.732], [0.711, 9.659, 4.074], [8.786, 5.868, 6.355], [2.604, 1.618, 0.008], [0.379, 8.735, 0.77], [2.559, 6.449, 4.336], [1.048, 6.201, 10.426], [7.379, 3.65, 1.566], [1.685, 4.203, 3.304], [5.021, 2.111, 0.919], [9.481, 9.466, 2.866], [2.376, 10.347, 1.945], [4.987, 10.845, 2.423], [0.995, 3.716, 10.057], [9.576, 2.685, 0.484], [6.01, 3.425, 9.833], [2.199, 8.694, 6.413], [8.396, 2.978, 8.799], [0.369, 7.212, 5.217], [3.384, 3.515, 9.43], [1.298, 10.767, 8.667], [10.076, 3.268, 6.041], [1.25, 2.017, 4.901], [9.997, 9.169, 6.839], [5.798, 8.28, 10.021], [4.227, 9.498, 7.977], [6.753, 9.004, 2.859], [9.692, 1.417, 4.126], [8.02, 10.81, 7.833], [4.384, 4.386, 4.404], [6.961, 1.454, 3.442], [3.254, 1.968, 3.008], [9.84, 4.942, 3.967], [8.457, 10.059, 5.077], [7.414, 1.345, 10.59], [4.556, 8.52, 1.386], [7.536, 5.72, 8.903], [0.199, 6.554, 2.181], [4.884, 6.3, 2.408], [10.461, 0.822, 6.621], [3.738, 2.71, 6.013], [7.212, 3.925, 4.782], [10.323, 4.886, 8.154], [4.359, 5.994, 9.409], [6.062, 1.834, 6.106], [3.36, 1.306, 8.405], [9.581, 10.311, 9.854], [1.287, 3.009, 7.605], [4.415, 10.863, 10.587], [3.767, 0.035, 5.677], [2.143, 6.077, 8.043], [8.853, 7.558, 4.371], [9.394, 5.197, 10.871], [6.298, 6.419, 4.902], [1.146, 4.977, 5.906], [3.167, 5.553, 0.622], [8.622, 7.42, 0.927], [10.851, 0.5, 1.361], [6.03, 9.475, 6.227]], "Si": [[0.245, 4.1, 6.961], [7.064, 2.237, 9.262], [10.599, 1.867, 5.407], [5.146, 9.269, 2.694]], "Ti": [[8.423, 0.324, 3.535], [3.496, 0.819, 1.608], [9.515, 0.846, 0.199], [10.277, 8.796, 4.914], [0.62, 9.917, 2.169], [8.953, 6.392, 8.113], [5.641, 3.533, 5.681], [8.278, 8.049, 2.657], [5.845, 5.063, 8.94], [4.466, 1.295, 6.848], [7.83, 5.462, 1.031], [2.412, 5.185, 9.77], [9.935, 3.603, 9.903], [2.659, 2.988, 4.31], [4.401, 2.081, 9.919]], "W": [[4.36, 9.256, 9.762], [7.764, 9.493, 6.719]]}}, "run_times": ["melt and quench on the learned potential PET-MAD-S 1.6 (with VASP's single points, to correct its pressure), 6 runs (96 to 103 atoms): 6,608 to 9,292 s each on 4 vCPUs (AMD EPYC).", "r²SCAN+rVV10 relaxation in VASP, 6 runs (96 to 103 atoms): 449 to 1,200 s each on 16 vCPUs (AMD EPYC, Intel Xeon).", "r²SCAN response to a field in VASP, 4 runs (96 to 100 atoms): 1,950 to 4,177 s each on 16 vCPUs (AMD EPYC, Intel Xeon).", "r²SCAN response to a field in VASP (again, by damped steps, as the Born charges had missed their sum rule), 3 runs (96 to 100 atoms): 2,463 to 6,486 s each on 16 vCPUs (AMD EPYC, Intel Xeon).", "r²SCAN+rVV10 force constants in VASP, 4 runs (96 to 100 atoms): 755 to 1,253 s each on 16 vCPUs (AMD EPYC, Intel Xeon).", "r²SCAN+rVV10 elastic constants in VASP, 6 runs (96 to 103 atoms): 1,020 to 2,108 s each on 16 vCPUs (AMD EPYC).", "HSE06 levels in VASP, 4 runs (96 to 100 atoms): 176 to 1,144 s each on 16 vCPUs (AMD EPYC, Intel Xeon).", "r²SCAN optical spectrum in VASP, 4 runs (96 to 100 atoms): 500 to 1,302 s each on 16 vCPUs (AMD EPYC, Intel Xeon)."]}